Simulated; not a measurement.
{"material": "amorphous SiO₂/largely crystalline HfO₂ with an oxide layer of 75% Y and 25% Li", "family": "dipole layers between amorphous silica and largely crystalline hafnia", "design": {"dopant": "Li", "codopant": "Y", "share": 75}, "added_cations_1e14_per_cm2": {"Li": 1.81, "Y": 5.44}, "method": "Learned potentials made this structure. NEP89 quenched the two films, and PET-MAD relaxed them, and then, with every mass set to 25 u, melted the middle of the stack at 5000 K, held it at 3200 K for 4.5 ps, cooled it to 1400 K in 9 ps and then to 100 K, and relaxed it. r²SCAN at 500 eV (PAW, Γ point, dipole correction) then relaxed it for up to 12 steps, towards 0.12 eV/Å. Atoms tagged 0 stayed where the potentials put them, and those tagged 2 moved as one body. The undoped stacks' and crystalline oxides' values were calculated beforehand in the DFT code, with the same PAW files. A threshold shift is the vacuum step of a blank, which is the same stack with a layer of HfO₂, less this stack's.", "check_against_measurements": "This method missed its check: for six elements, differences between mean shifts were 0.32 V off, where 0.25 was allowed and predicting no change gives 0.44. That supports a large change's direction, and not its size. The other quantities are unchecked. No measured shift was compared for Li. Measured with Y alone, in other stacks: −0.14 V for 0.1 nm of its oxide, and −0.22 V for 0.7 nm (Zheng et al., IEEE Transactions on Electron Devices, 2022).", "limits": "There is no silicon channel, gate metal or fixed charge, and the layer was put at the interface by hand. The potentials have no explicit long-range electrostatics. PET-MAD's energies favour large dipoles more than r²SCAN's do, so it probably exaggerates differences between layers. The slab's free faces can set its gap. The melt's height is fixed by an assumed volume for each oxide, which the added thickness mostly repeats.", "note": "This is one small glass. Its step scatters from glass to glass by 0.6 to 1.2 V, depending on the layer, so only the mean of many is a prediction. A state's shares are as the DFT code divides it among the atoms, and another division would give other shares.", "zero_of_the_shifts": "The blank only adds HfO₂ to HfO₂, which should shift nothing, yet its vacuum step lies 0.26 ± 0.05 V from that of the stack with no layer, for an unknown cause. So the zero of these shifts is unsure by about that much, and those from the blank were mostly more negative than the measured ones.", "threshold_shift_of_all_cells_V": {"mean": -0.529, "standard_error": 0.073, "cells": 128, "mean_from_the_stack_with_no_layer": -0.265}, "r2SCAN": {"vacuum_step_hafnia_less_silica_eV": -0.92, "slab_gap_eV": 4.012, "highest_filled_state_shares": {"O": 0.94, "Si": 0.02, "Hf": 0.01, "Y": 0.01, "Li": 0.01}, "lowest_empty_state_shares": {"O": 0.39, "Si": 0.0, "Hf": 0.6, "Y": 0.0, "Li": 0.0}, "threshold_shift_V": -0.495, "largest_force_left_eV_per_angstrom": 0.057, "dopants": {"Li": {"effective_coordination_number": 2.99, "oxygen_bond_angstrom": 1.882, "share_of_its_oxygens_on_Si": 0.86, "share_of_its_oxygens_on_Hf": 0.14}, "Y": {"effective_coordination_number": 5.59, "oxygen_bond_angstrom": 2.264, "share_of_its_oxygens_on_Si": 0.22, "share_of_its_oxygens_on_Hf": 0.81}}, "Si_O_Si_bridges": 43, "oxygens_on_one_Si": 10, "O_O_bonds": 0}, "structure_from_the_learned_potentials": {"cell_angstrom": [10.5, 10.5, 28.0], "elements": "O O O O O Si Si O Si Si Si O Si Si O O O Si O Si Si O O Si Si Si O O O O O Si O O O O O O O O Si O O O Si O O O O O O O O Si O O O Si Si O Si Si Si O Si O Si O O O O O Hf O O O Hf O Hf O O O O O O O Hf O O O Hf Hf O O O O Hf O O O O O O Hf Hf O Hf O Hf O O Hf O O Hf Hf O O Hf O Hf O Hf O Hf O Hf O O Hf O Hf O O Hf O O O O O O O Hf Hf Y Y O Y O O Li Y O O O Y O Y Li O O O", "tags": "101011000000111100101101001100010011001110100001010111001011010010110110211222221212112212212221212111111112222111222112211211122212121221211211111111111111111111", "positions_angstrom": [[9.135, 7.412, 9.874], [6.463, 9.793, 5.002], [8.288, 6.001, 12.045], [7.145, 3.904, 5.383], [7.264, 3.18, 10.288], [9.315, 0.813, 8.75], [5.062, 9.721, 5.84], [4.737, 3.018, 5.926], [2.286, 0.317, 5.92], [1.471, 7.931, 7.189], [6.609, 5.971, 8.275], [3.157, 4.156, 7.656], [2.826, 5.602, 11.604], [8.449, 6.048, 10.473], [1.066, 8.13, 8.78], [2.322, 2.663, 9.629], [5.326, 6.929, 7.901], [5.747, 4.28, 6.118], [1.555, 7.812, 13.768], [3.699, 2.698, 7.116], [10.359, 8.465, 9.849], [4.698, 2.888, 10.787], [3.79, 0.089, 5.284], [6.238, 2.619, 11.298], [8.681, 3.822, 5.951], [6.807, 9.943, 8.269], [9.77, 9.972, 9.532], [6.365, 0.936, 11.478], [4.597, 8.189, 5.73], [6.177, 4.528, 7.668], [0.676, 4.201, 8.295], [3.784, 2.005, 9.834], [8.748, 3.639, 7.571], [8.982, 10.395, 5.063], [1.541, 5.079, 12.435], [6.94, 5.999, 9.826], [1.889, 9.407, 6.631], [8.011, 6.479, 7.554], [9.789, 2.183, 9.467], [7.657, 0.857, 8.537], [2.152, 4.137, 8.948], [4.516, 2.015, 8.335], [4.022, 0.78, 13.317], [9.978, 0.842, 7.279], [9.97, 1.032, 5.663], [5.452, 10.163, 7.379], [8.366, 7.775, 5.24], [3.59, 0.566, 10.502], [2.732, 6.909, 6.936], [0.4, 8.38, 11.37], [0.962, 0.732, 5.056], [2.313, 9.746, 12.297], [9.736, 9.389, 15.439], [1.757, 8.233, 12.233], [9.45, 2.54, 5.304], [2.49, 1.681, 6.793], [8.876, 6.866, 14.395], [7.912, 9.303, 5.581], [6.443, 9.785, 11.414], [6.666, 9.361, 9.802], [9.066, 6.73, 6.295], [8.358, 5.532, 13.621], [4.341, 6.862, 6.591], [4.889, 5.607, 5.686], [3.735, 10.38, 11.971], [9.337, 5.275, 5.613], [9.738, 3.704, 8.886], [7.278, 9.504, 12.782], [0.046, 7.358, 6.625], [2.619, 5.221, 10.018], [9.366, 4.829, 9.942], [7.828, 9.237, 7.215], [9.652, 9.507, 21.458], [1.648, 5.946, 18.692], [3.927, 4.186, 17.271], [0.265, 0.757, 21.179], [6.983, 7.756, 22.549], [5.832, 2.507, 22.988], [4.392, 2.505, 21.469], [3.024, 9.498, 22.931], [9.385, 9.491, 19.211], [0.58, 6.007, 22.994], [1.488, 2.824, 18.478], [5.832, 6.01, 22.988], [4.159, 2.566, 19.297], [9.08, 2.502, 19.278], [6.984, 4.257, 22.554], [3.023, 6.001, 22.942], [6.685, 7.87, 17.063], [0.265, 4.255, 21.182], [9.649, 2.507, 21.461], [0.042, 2.348, 17.165], [2.987, 0.755, 20.983], [5.512, 4.255, 21.172], [3.024, 2.497, 22.947], [2.802, 7.236, 11.537], [9.651, 6.007, 21.457], [1.492, 9.384, 18.962], [0.58, 2.504, 22.998], [6.188, 2.97, 12.886], [6.43, 1.076, 17.968], [6.154, 10.047, 15.597], [2.959, 3.564, 14.246], [5.217, 2.557, 17.371], [4.978, 4.39, 13.985], [6.698, 3.893, 17.622], [0.133, 6.131, 17.409], [5.514, 7.753, 21.163], [4.395, 6.003, 21.468], [2.99, 7.743, 20.983], [8.271, 2.51, 22.926], [7.967, 7.737, 18.825], [4.142, 9.47, 19.26], [9.493, 6.01, 19.295], [1.732, 7.752, 22.568], [1.73, 4.252, 22.574], [8.24, 4.257, 20.969], [4.018, 7.976, 17.167], [2.871, 4.289, 18.917], [8.24, 0.761, 20.969], [6.981, 0.757, 22.552], [6.972, 6.024, 18.995], [5.459, 9.611, 17.493], [8.271, 9.507, 22.919], [2.755, 7.866, 18.806], [1.3, 0.626, 16.918], [8.099, 0.62, 18.921], [2.988, 4.244, 20.99], [0.581, 9.504, 22.995], [4.397, 9.503, 21.46], [9.258, 0.79, 17.297], [1.732, 0.753, 22.57], [0.766, 2.602, 15.329], [0.268, 7.757, 21.174], [8.231, 4.385, 18.835], [5.832, 9.507, 22.982], [8.272, 6.011, 22.921], [4.016, 0.789, 17.023], [8.242, 7.755, 20.966], [4.523, 5.905, 15.265], [4.119, 6.03, 19.297], [5.51, 0.757, 21.167], [0.971, 4.303, 14.178], [0.042, 9.51, 17.275], [2.767, 7.128, 15.411], [2.644, 0.743, 18.772], [6.85, 9.424, 19.028], [5.417, 5.978, 17.384], [6.88, 5.174, 14.169], [1.175, 5.572, 15.694], [6.879, 2.773, 8.598], [6.127, 0.97, 13.918], [4.201, 5.176, 12.331], [9.656, 4.284, 17.3], [9.31, 7.648, 17.314], [7.788, 8.548, 15.127], [4.924, 9.294, 11.79], [2.89, 1.639, 15.148], [10.341, 8.005, 14.304], [5.167, 2.539, 15.318], [9.508, 4.395, 13.805], [1.371, 7.855, 16.982]]}, "structure_after_r2SCAN": {"cell_angstrom": [10.5, 10.5, 28.0], "elements": "O O O O O Si Si O Si Si Si O Si Si O O O Si O Si Si O O Si Si Si O O O O O Si O O O O O O O O Si O O O Si O O O O O O O O Si O O O Si Si O Si Si Si O Si O Si O O O O O Hf O O O Hf O Hf O O O O O O O Hf O O O Hf Hf O O O O Hf O O O O O O Hf Hf O Hf O Hf O O Hf O O Hf Hf O O Hf O Hf O Hf O Hf O Hf O O Hf O Hf O O Hf O O O O O O O Hf Hf Y Y O Y O O Li Y O O O Y O Y Li O O O", "tags": "101011000000111100101101001100010011001110100001010111001011010010110110211222221212112212212221212111111112222111222112211211122212121221211211111111111111111111", "positions_angstrom": [[9.145, 7.454, 9.829], [6.463, 9.793, 5.002], [8.303, 6.124, 12.014], [7.145, 3.904, 5.383], [7.351, 3.197, 10.097], [9.3, 0.846, 8.738], [5.062, 9.721, 5.84], [4.737, 3.018, 5.926], [2.286, 0.317, 5.92], [1.471, 7.931, 7.189], [6.609, 5.971, 8.275], [3.157, 4.156, 7.656], [2.904, 5.84, 11.419], [8.468, 6.102, 10.445], [1.064, 8.17, 8.766], [2.376, 2.79, 9.717], [5.326, 6.929, 7.901], [5.747, 4.28, 6.118], [1.636, 7.972, 13.609], [3.699, 2.698, 7.116], [10.35, 8.519, 9.809], [4.798, 2.985, 10.735], [3.79, 0.089, 5.284], [6.356, 2.702, 11.167], [8.681, 3.822, 5.951], [6.807, 9.943, 8.269], [9.736, 10.005, 9.511], [6.462, 1.018, 11.422], [4.597, 8.189, 5.73], [6.177, 4.528, 7.668], [0.676, 4.201, 8.295], [3.835, 2.105, 9.833], [8.748, 3.639, 7.571], [8.982, 10.395, 5.063], [1.61, 5.345, 12.249], [6.952, 6.018, 9.822], [1.889, 9.407, 6.631], [8.011, 6.479, 7.554], [9.81, 2.198, 9.464], [7.647, 0.873, 8.502], [2.156, 4.208, 8.934], [4.516, 2.015, 8.335], [4.117, 0.941, 13.22], [9.978, 0.842, 7.279], [9.97, 1.032, 5.663], [5.452, 10.163, 7.379], [8.366, 7.775, 5.24], [3.703, 0.644, 10.444], [2.732, 6.909, 6.936], [0.4, 8.507, 11.323], [0.962, 0.732, 5.056], [2.347, 9.932, 12.192], [9.815, 9.57, 15.148], [1.811, 8.415, 12.09], [9.45, 2.54, 5.304], [2.49, 1.681, 6.793], [9.038, 6.92, 14.357], [7.912, 9.303, 5.581], [6.505, 9.852, 11.381], [6.671, 9.376, 9.79], [9.066, 6.73, 6.295], [8.444, 5.619, 13.576], [4.341, 6.862, 6.591], [4.889, 5.607, 5.686], [3.808, 10.501, 11.926], [9.337, 5.275, 5.613], [9.726, 3.722, 8.896], [7.412, 9.529, 12.667], [0.046, 7.358, 6.625], [2.656, 5.404, 9.858], [9.391, 4.874, 9.943], [7.828, 9.237, 7.215], [9.731, 9.726, 21.155], [1.724, 6.155, 18.381], [3.99, 4.386, 16.971], [0.344, 0.976, 20.876], [7.063, 7.976, 22.246], [5.912, 2.726, 22.685], [4.472, 2.724, 21.166], [3.103, 9.718, 22.628], [9.464, 9.72, 18.918], [0.659, 6.227, 22.691], [1.57, 3.038, 18.19], [5.912, 6.23, 22.685], [4.236, 2.783, 19.007], [9.193, 2.708, 18.965], [7.064, 4.477, 22.251], [3.102, 6.221, 22.639], [6.754, 8.063, 16.808], [0.345, 4.474, 20.879], [9.729, 2.726, 21.158], [0.098, 2.56, 16.909], [3.066, 0.975, 20.68], [5.592, 4.474, 20.869], [3.103, 2.717, 22.644], [2.865, 7.474, 11.331], [9.73, 6.226, 21.154], [1.567, 9.579, 18.668], [0.66, 2.724, 22.695], [6.37, 3.17, 12.715], [6.502, 1.28, 17.699], [6.305, 10.243, 15.386], [3.037, 3.744, 13.98], [5.281, 2.757, 17.137], [5.048, 4.559, 13.762], [6.765, 4.079, 17.38], [0.193, 6.35, 17.106], [5.593, 7.972, 20.86], [4.475, 6.222, 21.165], [3.069, 7.962, 20.68], [8.351, 2.73, 22.623], [8.045, 7.946, 18.541], [4.213, 9.683, 18.973], [9.584, 6.221, 18.993], [1.812, 7.972, 22.265], [1.81, 4.471, 22.271], [8.32, 4.476, 20.666], [4.099, 8.173, 16.887], [2.941, 4.51, 18.618], [8.319, 0.98, 20.666], [7.06, 0.977, 22.249], [7.068, 6.225, 18.707], [5.543, 9.8, 17.245], [8.351, 9.727, 22.616], [2.828, 8.067, 18.516], [1.367, 0.833, 16.654], [8.181, 0.834, 18.622], [3.067, 4.464, 20.687], [0.661, 9.724, 22.692], [4.476, 9.723, 21.157], [9.312, 0.999, 16.976], [1.812, 0.972, 22.267], [0.848, 2.789, 15.087], [0.348, 7.977, 20.871], [8.321, 4.593, 18.54], [5.912, 9.726, 22.679], [8.352, 6.23, 22.618], [4.089, 0.984, 16.752], [8.322, 7.974, 20.664], [4.619, 6.082, 14.996], [4.204, 6.236, 18.995], [5.59, 0.976, 20.864], [1.047, 4.474, 13.948], [0.11, 9.717, 16.985], [2.872, 7.279, 15.179], [2.705, 0.943, 18.495], [6.934, 9.635, 18.757], [5.529, 6.155, 17.094], [6.974, 5.299, 14.164], [1.283, 5.727, 15.448], [6.884, 2.75, 8.454], [6.255, 1.205, 13.817], [4.289, 5.401, 12.11], [9.715, 4.496, 16.995], [9.383, 7.876, 17.042], [7.88, 8.693, 14.862], [4.988, 9.4, 11.813], [2.93, 1.836, 14.949], [10.421, 8.139, 14.103], [5.238, 2.753, 15.085], [9.567, 4.447, 13.631], [1.437, 8.056, 16.69]]}, "run_times": ["melt and quench of 2 cells with the learned potential PET-MAD, 64 runs (162 atoms): 1,920 to 5,790 s each on 4 vCPUs (AMD EPYC, Intel Xeon).", "r²SCAN relaxation, 128 runs (162 atoms): 92 to 1,271 s each on 16 vCPUs (AMD EPYC, Intel Xeon).", "HSE06 single point, 4 runs (162 atoms): 438 to 804 s each on 16 vCPUs (AMD EPYC, Intel Xeon)."]}